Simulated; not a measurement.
{"material": "amorphous Ga₄₃Sn₄₂Zn₉Al₆ oxide", "nominal_atomic_percent": {"Al": 2.25, "Ga": 16.14, "O": 62.48, "Sn": 15.76, "Zn": 3.38}, "how_its_cells_were_made": "The learned potential PET-MAD-S 1.6 cooled 6 melts of about 98 atoms (starting temperature 3300 to 3600 K) at 72 to 80 K/ps, with its pressure corrected to DFT's, to 45% of their starting temperature, and then to 300 K in a few ps. VASP, in r²SCAN+rVV10 without spin, then relaxed each glass's atoms and volume at 0 K. Springs kept the hot anions from pairing. So fast a quench leaves more disorder than a real glass has, and the composition may really crystallise or unmix.", "cell": "Number 1 of 6. One cell's values scatter about the glass's.", "atoms_in_the_cell": {"Al": 2, "Ga": 16, "O": 62, "Sn": 16, "Zn": 3}, "structure": {"method": "A learned potential's quench, last relaxed in r²SCAN+rVV10 by our DFT code.", "cubic_cell_side_angstrom": 10.752, "positions_angstrom": {"Al": [[6.17, 8.61, 6.48], [4.11, 2.25, 1.07]], "Ga": [[2.36, 7.7, 8.3], [1.0, 7.81, 4.11], [0.39, 5.04, 8.49], [1.74, 0.53, 7.71], [3.59, 3.94, 3.81], [6.04, 4.83, 1.62], [7.23, 5.72, 7.17], [10.43, 0.59, 2.8], [8.68, 9.37, 4.77], [0.22, 4.46, 4.69], [5.77, 1.9, 9.52], [4.45, 6.31, 5.76], [1.6, 1.76, 5.16], [5.69, 3.12, 6.33], [9.06, 3.85, 1.96], [2.78, 10.44, 3.05]], "O": [[9.25, 0.28, 4.23], [2.44, 9.9, 1.31], [1.81, 4.06, 9.15], [7.88, 8.46, 3.37], [10.23, 8.43, 5.16], [1.72, 8.33, 10.1], [6.82, 5.43, 9.04], [10.59, 4.1, 0.76], [7.99, 3.88, 7.51], [10.04, 5.16, 3.06], [4.95, 5.82, 0.41], [4.77, 3.3, 10.34], [4.46, 2.72, 4.93], [5.46, 2.02, 7.74], [3.31, 7.53, 6.6], [6.54, 6.22, 2.72], [0.76, 6.81, 7.95], [8.77, 1.01, 7.75], [3.6, 6.31, 8.97], [0.75, 6.23, 5.04], [7.64, 3.87, 3.28], [4.97, 0.92, 0.15], [9.7, 2.99, 5.04], [10.6, 4.61, 6.75], [9.91, 9.51, 9.56], [4.52, 8.54, 10.35], [6.7, 10.72, 9.12], [10.12, 3.19, 9.01], [8.35, 6.08, 5.67], [4.66, 3.68, 2.23], [5.69, 4.95, 6.32], [2.14, 5.96, 0.61], [6.03, 7.26, 7.56], [8.71, 7.39, 7.74], [5.64, 9.63, 2.02], [9.54, 2.14, 2.43], [10.55, 9.85, 1.79], [5.06, 9.85, 6.96], [7.96, 10.36, 0.64], [2.48, 2.98, 0.71], [6.82, 1.79, 5.49], [6.81, 1.25, 2.79], [3.91, 7.59, 2.6], [5.59, 7.7, 5.06], [2.14, 9.16, 4.4], [7.12, 8.01, 10.25], [10.36, 1.1, 0.07], [2.83, 0.78, 6.18], [3.73, 1.31, 2.57], [1.31, 0.81, 3.61], [3.56, 5.59, 4.41], [4.36, 10.19, 4.26], [7.75, 4.53, 0.79], [1.15, 7.48, 2.34], [2.01, 9.46, 7.57], [7.57, 2.29, 10.02], [0.61, 1.71, 6.76], [1.72, 0.85, 9.51], [1.77, 3.44, 4.38], [9.67, 5.65, 9.53], [9.59, 7.34, 0.82], [7.54, 9.59, 6.14]], "Sn": [[8.19, 2.05, 3.98], [10.1, 6.83, 6.42], [3.37, 9.52, 5.99], [6.02, 9.9, 0.13], [9.6, 2.71, 7.05], [0.85, 2.64, 10.36], [5.53, 6.94, 9.52], [0.24, 6.0, 1.39], [8.64, 0.52, 9.73], [5.79, 8.02, 3.09], [0.8, 10.06, 10.74], [9.03, 7.64, 9.66], [5.25, 1.16, 3.89], [8.24, 4.14, 9.6], [3.36, 4.73, 10.33], [2.97, 7.91, 0.95]], "Zn": [[7.93, 5.7, 3.91], [8.78, 8.98, 1.74], [6.78, 0.46, 7.13]]}}, "density": {"method": "The volume that VASP's r²SCAN+rVV10 gave after the learned potential's quench.", "known_error": "It was 4% from the measured density (root mean square) in 45 oxide glasses and dense films.", "g_per_cm3": 5.69}, "thermal_conductivity": {"method": "Calculated by the harmonic theory of Allen and Feldman, in r²SCAN+rVV10 without spin, by our plane-wave PAW DFT code. That relaxed the cell's atoms again at its volume, to 0.003 eV/Å, and found its force constants by perturbation theory, at 500 eV and Γ. They were interpolated to 4×4×4 wavevectors, with the long-ranged forces of the Born charges. A mode's diffusivity sums its couplings to the others by the heat flux, and we gave that sum's delta function a Gaussian's standard deviation of 1.1 meV, which is four spacings of the lower half of the modes. The modes have Bose–Einstein statistics, and the structure is frozen at every temperature. Anharmonicity, the long free paths of sound waves, any electrons' heat and a film's interfaces are left out.", "known_error": "It usually reads low, and it failed its check on films. For about 55 bulk oxide glasses at room temperature, it gave a median 0.8 of the measured value, and 0.65 to 1.1 for eight in ten. About a quarter of those were measured as diffusivities, which we multiplied by our own heat capacities. For 19 oxide and nitride films the median was 0.8 too, but that range was 0.5 to 1.6, and it predicted the changes between one laboratory's films no better than assuming none. In–Zn and In–Ga–Zn oxides read 0.45 to 0.75, and no oxide of Hf or Zr could be checked. Other temperatures are nearly unchecked, and the cold values can be much lower still, as Si₃N₄'s was at 100 K.", "at_300_k_w_per_m_k": 0.795, "along_x_y_and_z_at_300_k_w_per_m_k": [0.747, 0.842, 0.798], "by_temperature_w_per_m_k": {"100 K": 0.425, "150 K": 0.571, "200 K": 0.673, "250 K": 0.745, "300 K": 0.795, "400 K": 0.859, "500 K": 0.894, "600 K": 0.915}}, "dielectric_response": {"method": "Perturbation theory in r²SCAN+rVV10 by our DFT code, on a shifted 2×2×2 mesh, with the ions' part from the harmonic modes at Γ. One soft mode can dominate that part in a cell.", "known_error": "These weren't themselves checked against measurements. In 356 oxide cells both constants were a median 2% above those of a method in VASP, whose static constant erred by about 25% against measured oxides. That one was 1.6 to 1.8 times too high for five of nine films with much La or Zr, and only 0.4 to 0.6 of the four highest measured constants, those of Nb₂O₅, SrTa₂O₆, LaLuO₃ and a bismuth borate.", "electronic_dielectric_constant": 3.81, "static_dielectric_constant": 11.3, "mean_born_charges_e": {"Al": 2.84, "Ga": 3.01, "O": -2.0, "Sn": 3.97, "Zn": 2.21}}, "run_times": ["r²SCAN+rVV10 relaxation, perturbation theory with a field and Allen–Feldman sums in our DFT code (99 atoms): 574 s on 16 vCPUs (AMD EPYC)."]}